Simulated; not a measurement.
{"formula": "K3Na3VI8", "space_group": "R-3m", "property": "relaxed structure and formation energy", "method": {"name": "r²SCAN+U+rVV10 (U = 1 eV on V)", "program": "our DFT code", "known_error": "On oxides and halides with a U in our tests, it missed measured formation enthalpies by 0.03 eV per atom and volumes by 2% on average. Its competing phases and elements may have used any of our builds. Put on one zero, their energies agreed within 0.13 meV per atom in nine of ten, but about one magnetic run in fifty ended in another state."}, "notes": ["A learned potential took the relaxation's first steps, and DFT finished it. No distortion of lower symmetry was looked for, except any that an order of spins or orbitals brings, so the crystal may be unstable against one.", "The values with spin–orbit coupling rest on a further run, with no atom moved and the spins started along c. All the others leave it out. In our tests on six compounds, our DFT code and VASP differed by 0.01 eV per atom on average in the coupling's effect on the formation energy.", "The hull is built from a list of measured and predicted phases of these elements, in the same method. Most of those were relaxed by a learned potential and then loosely by DFT, which in a few left the potential's cell as it was.", "The energies of the metals with a U, and of O₂, F₂ and Cl₂, each have a shift that is fitted to measured formation enthalpies.", "A label such as I1 counts that element's sites, in the structure's order.", "The formation energy is relative to bcc K, bcc Na, V's fitted energy and solid I₂.", "Our list of phases has no other structure of this formula, so none was compared.", "In our tests on five chlorides and bromides, the gap in r²SCAN with a U was up to 1.5 eV too narrow.", "r²SCAN+U+rVV10 can choose the wrong magnetic order, or give one to a crystal that really has none."], "caution": "Some of these results are doubtful; see the notes after them.", "structure": {"cell": {"a": 9.151, "c": 23.944}, "sites": [["K", "9d", 0.5, 0, 0.5], ["Na", "9e", 0.5, 0, 0], ["V", "3a", 0, 0, 0], ["I", "6c", 0, 0, 0.2585], ["I", "18h", 0.153, 0.847, 0.0688]], "relaxed_in": "r²SCAN+U+rVV10 (U = 1 eV on V)", "before_relaxation": {"source": "a calculated one from the Alexandria database", "space_group": "R-3m", "cell": {"a": 9.361, "c": 24.357}, "sites": [["K", "9d", 0.5, 0, 0.5], ["Na", "9e", 0.5, 0, 0], ["V", "3a", 0, 0, 0], ["I", "6c", 0, 0, 0.2588], ["I", "18h", 0.1486, 0.8514, 0.067]]}}, "values": {"formation_energy_eV_per_atom": -1.391, "energy_above_hull_meV_per_atom": 30, "band_gap_eV": 2.96, "gap_is_direct": true, "least_direct_gap_eV": 2.96, "density_g_per_cm3": 3.59, "volume_Å3_per_atom": 38.59, "magnetic_order": "ferromagnetic", "kind_of_order_is_decided_in_this_method": false, "net_moment_μB_per_formula_unit": 3.0, "formation_energy_with_spin_orbit_eV_per_atom": -1.375, "band_gap_with_spin_orbit_eV": 2.92, "dimensions_of_bonding": 3, "is_polar": false, "nearest_neighbours_Å": {"V–I": 2.93, "Na–I": 3.19, "K–I": 3.44}, "neighbours": {"K": "6 I (2 at 3.44 and 4 at 3.46 Å) [KI₆ octahedron, angles 75 to 105°]", "Na": "6 I (2 at 3.19 and 4 at 3.21 Å) [NaI₆ octahedron, angles 79 to 101°]", "V": "6 I at 2.93 Å [VI₆ octahedron]", "I1": "3 Na at 3.19 Å and 3 K at 3.44 Å", "I2": "1 V at 2.93 Å, 2 Na at 3.21 Å and 2 K at 3.46 Å"}, "lowest_mixture_of_other_formulas": [{"formula": "KI", "space_group": "Fm-3m", "share_of_atoms": 0.4, "formation_energy_eV_per_atom": -1.693, "structure_is_from": "the Materials Project"}, {"formula": "NaI", "space_group": "Fm-3m", "share_of_atoms": 0.4, "formation_energy_eV_per_atom": -1.472, "structure_is_from": "the Materials Project"}, {"formula": "VI2", "space_group": "P-3m1", "share_of_atoms": 0.2, "formation_energy_eV_per_atom": -0.774, "structure_is_from": "the Materials Project"}], "energy_above_that_mixture_meV_per_atom": 30}, "notes_on_the_results": {"notes": ["Another state ties with parallel spins, which are shown by convention.", "Through its 6 I, Na shares edges with 4 Na and 2 V. Through its 6 I, V shares edges with 6 Na. That count leaves out K.", "The magnetic order is undecided, since the lowest states are too close to rank with confidence. The spins lie 9.2 Å or more apart and hardly couple, so they would be paramagnetic at all but the lowest temperatures.", "The gap depends on the order: in r²SCAN+U+rVV10 and on the same k-points, another state, with opposed spins and no net moment, has a gap that is 0.08 eV wider.", "Occupations of the d shells' natural orbitals, out of 1 for each spin, with U = 1 eV on V: V, majority 0.99 × 3, 0.18 × 2 and minority 0.12 × 2, 0.02 × 3.", "The band gap is direct, at the zone-boundary point k = (0, 0.5, 1). Both edges of the gap belong to the majority spin. Here k is in the reciprocal axes of the conventional cell."]}, "run_times": {"relaxation_and_ground_state": ["The learned potential PET-OMat, first guess at the structure, which DFT may not use (15 atoms): 9 s on 4 vCPUs (AMD EPYC).", "Our DFT code, r²SCAN+U+rVV10 single point, 3 runs (15 atoms, spin-polarised): from 20 s (16 k-points, light settings) to 43 s (32 k-points, light settings) on 4 vCPUs (Intel Xeon), summing to 95 s.", "Our DFT code, r²SCAN+U+rVV10 single point, 3 runs (30 atoms, spin-polarised, light settings): from 19 s to 25 s (both of those: 16 k-points) on 16 vCPUs (Intel Xeon), summing to 65 s.", "Our DFT code, r²SCAN+U+rVV10 relaxation, 3 runs (spin-polarised): from 10 s (15 atoms, 4×4×4 k-mesh, 2 steps) to 55 s (30 atoms, 32 k-points, 2 steps) on 16 vCPUs, summing to 92 s.", "Our DFT code, r²SCAN+U+rVV10 single point (15 atoms, 16 k-points, light settings): 71 s on 4 vCPUs (Intel Xeon).", "Our DFT code, r²SCAN+U+rVV10 single point with band energies, 3 runs (15 atoms, spin-polarised): from 14 s (16 k-points, bands at 11 k-points) to 39 s (4×4×4 k-mesh, bands at 30 k-points) on 16 vCPUs, summing to 71 s.", "Our DFT code, r²SCAN+U+rVV10+SOC single point with band energies (15 atoms, 16 k-points, bands at 11 k-points): 45 s on 16 vCPUs (Intel Xeon).", "Together these used 84 vCPU-minutes."]}}